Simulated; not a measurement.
{"series": "Decomposition of Pt(L)2 in the gas", "what_changes": "the ligand L", "about": "These values are gathered from the members' own records, and the series may have further members that aren't given here. A pair of members is compared in the methods that have both. The methods disagree on it if two put it in opposite orders, each by more than any stated margin, and it's otherwise too close to tell if one is within that margin. Signs are counted likewise. A percentage is null where the mean size is within the margin. Agreement between methods doesn't show that they're right.", "quantities": [{"quantity": "log10 of the forward rate per second of the first step of decomposition, or of a ceiling on it, at 300 °C", "methods_and_checks": ["Single points in Gaussian bases in the DFT code, on PBE0-D3(BJ) structures, for the single steps that a search with the learned potential OrbMol-v2 found likeliest. Saddles have transition-state theory's rates, and bonds that break without one a ceiling, from rejoining at every collision. The rates are for 10 Pa of the vapour in 100 Pa of N2, and are forward ones alone, so less is lost where the products rejoin. Surfaces, chains and routes of several steps aren't counted, and can be far faster. Against 5 measured rates of silanes' and aluminium alkyls' eliminations at high pressure, the rates were off by a mean factor of 18.1 in ωB97M-V, 19.8 in PBE0-D3(BJ) and 86.0 in r²SCAN-D4. As free-energy barriers, in ωB97M-V, 8 differences between them of over 0.2 eV (0.68 on average) were 29% off, and 100% had the right sign. So ωB97M-V missed our pass mark (tenfold, with differences under 50% off and 85% right in sign). No transition metal's rate was checked, nor the slowing at low pressure."], "members": [{"member": "Pt(CH2CHCH2)2", "note": "In ωB97M-V at 300 °C the fastest is Pt(CH2CHCH2)2 → PtH(CH2CHCH2) + CH2CCH2, which has only a ceiling. It's for single molecules, with no oligomer counted. Its own record has doubts.", "ωB97M-V": -4.4, "PBE0-D3(BJ)": -5.5, "r²SCAN-D4": -4.4, "ωB97M(2)": -6.2, "CCSD(T)": -4.7}, {"member": "Pt(acac)2", "note": "In ωB97M-V at 300 °C the fastest is Pt(acac)2 → Pt(acac)(CH3) + CH3C(O)CHCO, which has only a ceiling. It's for single molecules, with no oligomer counted.", "ωB97M-V": -5.2, "PBE0-D3(BJ)": -6.0, "r²SCAN-D4": -5.7, "ωB97M(2)": -6.3, "CCSD(T)": -5.7}, {"member": "PtCl2", "note": "In ωB97M-V at 300 °C the fastest is PtCl2 → PtCl + Cl, which has only a ceiling. It's for single molecules, with no oligomer counted. Its own record has doubts.", "ωB97M-V": -18.5, "PBE0-D3(BJ)": -20.7, "r²SCAN-D4": -23.2, "ωB97M(2)": -19.6, "CCSD(T)": -19.0}, {"member": "PtF2", "note": "In ωB97M-V at 300 °C the fastest is PtF2 → PtF + F, which has only a ceiling. It's for single molecules, with no oligomer counted. Its own record has doubts.", "ωB97M-V": -26.3, "PBE0-D3(BJ)": -27.6, "r²SCAN-D4": -32.3, "ωB97M(2)": -27.2, "CCSD(T)": -28.0}, {"member": "PtI2", "note": "In ωB97M-V at 300 °C the fastest is PtI2 → PtI + I, which has only a ceiling. It's for single molecules, with no oligomer counted. Its own record has doubts.", "ωB97M-V": -8.0, "PBE0-D3(BJ)": -11.4, "r²SCAN-D4": -13.6, "ωB97M(2)": -10.7, "CCSD(T)": -10.1}, {"member": "PtO2", "note": "In ωB97M-V at 300 °C the fastest is PtO2 → Pt + O2, which has the rate of its saddle. It's for single molecules, with no oligomer counted. Its own record has doubts.", "ωB97M-V": -20.1, "PBE0-D3(BJ)": -22.0, "r²SCAN-D4": -25.1, "ωB97M(2)": -29.6, "CCSD(T)": -25.9}], "agreement": {"margin": 0.5, "all methods": {"on_each_member's_sign": {"agree": 6, "disagree": 0}, "on_each_pair's_order": {"agree": 13, "disagree": 1, "too_close_to_tell": 1}}, "PBE0-D3(BJ) against ωB97M-V": {"on_each_member's_sign": {"agree": 6, "disagree": 0}, "on_each_pair's_order": {"agree": 14, "disagree": 0, "too_close_to_tell": 1}, "mean_difference": -1.78, "mean_absolute_difference_as_percent_of_the_mean_size": 13.0, "mean_absolute_difference_in_changes_between_members_as_percent_of_their_mean_size": 10.3}, "r²SCAN-D4 against ωB97M-V": {"on_each_member's_sign": {"agree": 6, "disagree": 0}, "on_each_pair's_order": {"agree": 15, "disagree": 0}, "mean_difference": -3.63, "mean_absolute_difference_as_percent_of_the_mean_size": 26.4, "mean_absolute_difference_in_changes_between_members_as_percent_of_their_mean_size": 27.7}, "ωB97M(2) against ωB97M-V": {"on_each_member's_sign": {"agree": 6, "disagree": 0}, "on_each_pair's_order": {"agree": 13, "disagree": 1, "too_close_to_tell": 1}, "mean_difference": -2.85, "mean_absolute_difference_as_percent_of_the_mean_size": 20.7, "mean_absolute_difference_in_changes_between_members_as_percent_of_their_mean_size": 29.4}, "CCSD(T) against ωB97M-V": {"on_each_member's_sign": {"agree": 6, "disagree": 0}, "on_each_pair's_order": {"agree": 15, "disagree": 0}, "mean_difference": -1.82, "mean_absolute_difference_as_percent_of_the_mean_size": 13.2, "mean_absolute_difference_in_changes_between_members_as_percent_of_their_mean_size": 20.3}}}]}